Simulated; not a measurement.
{"formula": "KSmP2S6", "space_group": "P2_1", "property": "phonon spectrum", "method": {"name": "harmonic phonons by finite displacements in r²SCAN", "program": "Our DFT code for the forces and phonopy 4.13 for the interpolation, with our own scripts for the force constants and sums", "known_error": "In our tests of r²SCAN on insulators without moments, the highest optical frequency at Γ, without any longitudinal shift, was typically 1.3% from the measured one (91 crystals) and the entropy at 298 K 1.2% (62), with nine in ten within about 6 and 4%, but one soft polar mode was 30% too low."}, "notes": ["The force constants are from frozen waves at 8 distinct wavevectors, on a superlattice that is at least 13 Å across.", "The LO–TO splitting is from Born charges and ε∞ found by perturbation theory in our DFT code with r²SCAN.", "The optical frequencies at Γ are without the shift of the longitudinal modes.", "The sums over the modes are given whether or not the crystal survives to each temperature, and leave out anharmonicity and thermal expansion.", "The sums also lack the part of the 4f electrons that are held in the core.", "An instability between the calculated wavevectors could be missed, as could a weak one to a uniform strain.", "The Debye temperature is that of a Debye spectrum with the same mean frequency, and can lie far from the usual one, which rests on the sound waves.", "The dispersion's lines are in the reciprocal axes of the conventional cell, and run from Γ up to the wave that doubles the primitive cell. A point with * is interpolated, which is least sure for the lowest branches, and can make a real mode imaginary. At ζ = 0 the longitudinal modes have their shift for that direction.", "Wavevectors q are in the reciprocal axes of the conventional cell.", "Our tests of these vibrations against measurement had no crystal with a partly filled 4f shell in the core.", "The remaining notes are on the crystal's structure and ground state.", "Sm is calculated as trivalent, with its 4f electrons held in the core, so their moment and levels are left out. Its PAW file is pslibrary's, regenerated with an added f projector that was set by agreement with VASP.", "Sm's empty 4f level may really lie below the conduction band, and narrow the gap.", "The gap in r²SCAN is usually too narrow, unless a real 4f level lies inside it."], "values": {"has_imaginary_modes": false, "highest_frequency_cm-1": 674, "optical_frequencies_at_gamma_cm-1": [60, 63, 75, 78, 80, 81, 91, 92, 99, 107, 107, 114, 117, 119, 120, 125, 128, 140, 141, 149, 152, 156, 157, 167, 170, 176, 177, 196, 196, 205, 212, 230, 234, 238, 250, 258, 259, 260, 265, 280, 281, 291, 292, 379, 380, 439, 444, 532, 539, 544, 555, 573, 575, 604, 609, 657, 662], "highest_longitudinal_frequency_at_gamma_cm-1": 674, "frequencies_at_zone_boundary_cm-1": {"q = (0, 0, 1/2)": [18, 28, 38, 53, 62, 66, 78, 78, 83, 90, 92, 98, 108, 109, 112, 115, 118, 125, 128, 128, 142, 142, 151, 153, 157, 158, 168, 170, 177, 179, 196, 196, 205, 212, 230, 234, 238, 250, 258, 260, 262, 267, 280, 281, 291, 295, 380, 380, 439, 445, 533, 540, 544, 556, 574, 575, 605, 609, 662, 674], "q = (0, 1/2, 1/2)": [41, 41, 52, 52, 60, 60, 76, 76, 86, 86, 96, 96, 107, 107, 118, 118, 123, 123, 131, 131, 142, 142, 150, 150, 154, 154, 171, 171, 176, 176, 194, 194, 211, 211, 230, 230, 243, 243, 258, 258, 264, 264, 280, 280, 295, 295, 380, 380, 443, 443, 535, 535, 552, 552, 577, 577, 608, 608, 661, 661], "q = (1/2, 0, 1/2)": [44, 46, 54, 64, 66, 77, 78, 80, 83, 86, 94, 96, 105, 107, 112, 116, 120, 124, 128, 129, 141, 141, 149, 151, 155, 161, 166, 169, 172, 182, 201, 203, 207, 212, 226, 231, 248, 254, 257, 257, 261, 265, 279, 280, 293, 294, 377, 380, 438, 443, 538, 541, 548, 554, 574, 581, 608, 618, 652, 662], "q = (0, 1/2, 0)": [46, 46, 52, 52, 67, 67, 75, 75, 84, 84, 85, 85, 108, 108, 119, 119, 123, 123, 134, 134, 140, 140, 151, 151, 156, 156, 170, 170, 175, 175, 194, 194, 211, 211, 229, 229, 243, 243, 258, 258, 265, 265, 280, 280, 296, 296, 380, 380, 444, 444, 535, 535, 552, 552, 578, 578, 608, 608, 661, 661], "q = (1/2, 0, 0)": [51, 52, 54, 57, 68, 72, 74, 81, 92, 92, 92, 95, 106, 106, 110, 110, 118, 122, 129, 130, 139, 142, 147, 154, 160, 161, 167, 168, 172, 182, 201, 203, 207, 211, 226, 231, 248, 254, 256, 256, 262, 266, 280, 280, 290, 296, 377, 380, 438, 443, 540, 541, 548, 555, 574, 582, 607, 622, 649, 663], "q = (1/2, 1/2, 0)": [51, 51, 59, 59, 71, 71, 78, 78, 84, 84, 94, 94, 102, 102, 115, 115, 124, 124, 128, 128, 143, 143, 149, 149, 160, 160, 170, 170, 177, 177, 200, 200, 210, 210, 226, 226, 248, 248, 259, 259, 264, 264, 279, 279, 294, 294, 379, 379, 442, 442, 539, 539, 553, 553, 579, 579, 614, 614, 656, 656], "q = (1/2, 1/2, 1/2)": [52, 52, 62, 62, 69, 69, 78, 78, 83, 83, 90, 90, 105, 105, 116, 116, 123, 123, 131, 131, 142, 142, 150, 150, 159, 159, 170, 170, 176, 176, 200, 200, 210, 210, 226, 226, 248, 248, 258, 258, 264, 264, 278, 278, 295, 295, 379, 379, 442, 442, 539, 539, 553, 553, 578, 578, 613, 613, 657, 657]}, "dispersion_cm-1": {"(ζ, 0, 0)": {"ζ = 0": [0, 0, 0, 60, 63, 75, 78, 80, 83, 91, 92, 99, 107, 108, 114, 117, 119, 121, 125, 136, 140, 148, 149, 155, 156, 157, 167, 171, 176, 177, 196, 197, 205, 212, 230, 236, 238, 254, 259, 260, 260, 265, 281, 282, 291, 296, 379, 380, 439, 445, 539, 539, 544, 559, 575, 576, 604, 621, 658, 662], "ζ = 1/4*": [27, 31, 44, 65, 67, 71, 77, 81, 82, 89, 95, 98, 106, 109, 112, 115, 119, 123, 125, 132, 139, 144, 146, 154, 157, 162, 167, 171, 173, 179, 199, 201, 206, 211, 228, 232, 244, 254, 256, 259, 261, 265, 281, 281, 290, 296, 378, 380, 438, 444, 540, 540, 545, 557, 574, 580, 606, 621, 653, 663], "ζ = 1/2": [51, 52, 54, 57, 68, 72, 74, 81, 92, 92, 92, 95, 106, 106, 110, 110, 118, 122, 129, 130, 139, 142, 147, 154, 160, 161, 167, 168, 172, 182, 201, 203, 207, 211, 226, 231, 248, 254, 256, 256, 262, 266, 280, 280, 290, 296, 377, 380, 438, 443, 540, 541, 548, 555, 574, 582, 607, 622, 649, 663]}, "(0, ζ, 0)": {"ζ = 0": [0, 0, 0, 60, 63, 75, 78, 80, 81, 91, 92, 99, 107, 107, 114, 118, 120, 124, 128, 136, 141, 141, 150, 152, 155, 158, 170, 171, 176, 177, 196, 196, 206, 212, 231, 234, 238, 251, 258, 259, 260, 265, 280, 282, 292, 304, 379, 381, 444, 444, 532, 540, 548, 555, 573, 579, 604, 609, 657, 666], "ζ = 1/4*": [25, 29, 39, 61, 62, 68, 77, 80, 82, 87, 88, 94, 108, 108, 116, 119, 120, 123, 132, 135, 140, 142, 149, 150, 156, 157, 169, 171, 176, 177, 195, 195, 209, 212, 230, 232, 239, 248, 256, 258, 264, 265, 279, 281, 293, 301, 379, 381, 444, 444, 533, 538, 550, 554, 575, 579, 606, 609, 658, 664], "ζ = 1/2": [46, 46, 52, 52, 67, 67, 75, 75, 84, 84, 85, 85, 108, 108, 119, 119, 123, 123, 134, 134, 140, 140, 151, 151, 156, 156, 170, 170, 175, 175, 194, 194, 211, 211, 229, 229, 243, 243, 258, 258, 265, 265, 280, 280, 296, 296, 380, 380, 444, 444, 535, 535, 552, 552, 578, 578, 608, 608, 661, 661]}, "(0, 0, ζ)": {"ζ = 0": [0, 0, 0, 61, 63, 75, 78, 80, 81, 92, 92, 105, 107, 109, 117, 117, 119, 120, 125, 128, 140, 141, 149, 155, 157, 159, 167, 172, 177, 179, 196, 196, 205, 212, 230, 234, 238, 251, 259, 260, 262, 267, 281, 282, 291, 293, 379, 380, 439, 446, 534, 539, 544, 556, 575, 575, 604, 610, 662, 674], "ζ = 1/4*": [12, 19, 25, 57, 63, 71, 76, 80, 84, 89, 94, 101, 107, 109, 114, 116, 118, 123, 128, 128, 140, 142, 150, 154, 156, 159, 168, 171, 177, 179, 196, 196, 205, 212, 230, 234, 238, 250, 259, 260, 262, 267, 280, 282, 291, 294, 379, 380, 439, 445, 533, 540, 544, 556, 575, 575, 605, 610, 662, 674], "ζ = 1/2": [18, 28, 38, 53, 62, 66, 78, 78, 83, 90, 92, 98, 108, 109, 112, 115, 118, 125, 128, 128, 142, 142, 151, 153, 157, 158, 168, 170, 177, 179, 196, 196, 205, 212, 230, 234, 238, 250, 258, 260, 262, 267, 280, 281, 291, 295, 380, 380, 439, 445, 533, 540, 544, 556, 574, 575, 605, 609, 662, 674]}}, "density_of_states": {"bin_width_cm-1": 40, "percent_of_modes": [2, 11, 14, 15, 10, 8, 12, 5, 0, 3, 1, 3, 0, 7, 3, 3, 3]}, "mean_frequency_cm-1": 248, "mean_frequency_by_element_cm-1": {"K": 98, "Sm": 102, "P": 416, "S": 240}, "debye_temperature_of_the_mean_frequency_K": 475, "widest_gap_cm-1": 85, "branch_groups": [{"branches": 30, "range_cm-1": [0, 182], "kinetic_energy_percent": {"S": 53, "K": 20, "Sm": 19}}, {"branches": 4, "range_cm-1": [194, 212], "kinetic_energy_percent": {"S": 91}}, {"branches": 8, "range_cm-1": [226, 267], "kinetic_energy_percent": {"S": 86, "P": 12}}, {"branches": 2, "range_cm-1": [278, 283], "kinetic_energy_percent": {"S": 83, "P": 16}}, {"branches": 2, "range_cm-1": [290, 304], "kinetic_energy_percent": {"S": 68, "P": 31}}, {"branches": 2, "range_cm-1": [377, 381], "kinetic_energy_percent": {"S": 79, "P": 21}}, {"branches": 2, "range_cm-1": [438, 447], "kinetic_energy_percent": {"S": 77, "P": 23}}, {"branches": 4, "range_cm-1": [532, 560], "kinetic_energy_percent": {"P": 68, "S": 31}}, {"branches": 2, "range_cm-1": [573, 582], "kinetic_energy_percent": {"P": 61, "S": 39}}, {"branches": 2, "range_cm-1": [604, 622], "kinetic_energy_percent": {"P": 62, "S": 37}}, {"branches": 2, "range_cm-1": [649, 674], "kinetic_energy_percent": {"P": 63, "S": 37}}], "zero_point_energy_meV_per_atom": 46.0, "vibrational_free_energy_meV_per_atom": {"50 K": 45, "100 K": 42, "200 K": 26, "298 K": 0, "600 K": -118, "1000 K": -332}, "vibrational_entropy_J_per_K_mol_atoms": {"50 K": 3.4, "100 K": 9.9, "200 K": 20.9, "298 K": 29.0, "600 K": 45.0, "1000 K": 57.4}, "isochoric_heat_capacity_J_per_K_mol_atoms": {"50 K": 6.2, "100 K": 12.7, "200 K": 18.8, "298 K": 21.5, "600 K": 23.9, "1000 K": 24.6}, "isochoric_specific_heat_at_298_K_J_per_g_K": 0.484, "mean_on_site_force_constant_N_per_m": {"K": 25, "Sm": 117, "P": 391, "S": 150}, "rms_displacement_along_one_axis_at_298_K_Å": {"K": 0.17, "Sm": 0.111, "P": 0.109, "S": 0.127}, "rms_displacement_along_one_axis_at_0_K_Å": {"K": 0.07, "Sm": 0.038, "P": 0.048, "S": 0.057}, "rms_displacement_by_axis_at_298_K_Å": {"K": {"a": 0.165, "b": 0.166, "c": 0.179}, "Sm": {"a": 0.109, "b": 0.101, "c": 0.122}, "P": {"a": 0.107, "b": 0.102, "c": 0.116}, "S": {"a": 0.125, "b": 0.125, "c": 0.131}}}, "structure": {"cell": {"a": 6.544, "b": 7.438, "c": 10.055, "beta": 92.9}, "sites": [["K", "2a", 0.1908, 0, 0.5008], ["Sm", "2a", 0.2866, 0.2254, 0.9972], ["P", "2a", 0.1729, 0.714, 0.8298], ["P", "2a", 0.3002, 0.4917, 0.7098], ["S", "2a", 0.0953, 0.2999, 0.2512], ["S", "2a", 0.0974, 0.2919, 0.7318], ["S", "2a", 0.1344, 0.5992, 0.0124], ["S", "2a", 0.3322, 0.5789, 0.5268], ["S", "2a", 0.3986, 0.9059, 0.8344], ["S", "2a", 0.4445, 0.923, 0.1728]], "relaxed_in": "r²SCAN", "starting_structure": "a calculated one from the Open Quantum Materials Database"}, "ground_state": {"method": "r²SCAN", "program": "our DFT code", "energy_above_hull_meV_per_atom": 0, "magnetic_order_without_4f_moments": "none"}, "notes_on_the_results": {"notes": ["The zone's boundary is listed only where a wave doubles the cell. The softest mode there has 42% of its kinetic energy on S, 41% on Sm and 14% on P, and moves the atoms mostly along a."]}, "run_times": {"this_property": ["Our DFT code, r²SCAN single point (20 atoms, 32 k-points): 21 s on 4 vCPUs (AMD EPYC).", "Our DFT code, r²SCAN single point, 270 runs: from 8 s (20 atoms, 32 k-points) to 91 s (40 atoms, 16 k-points) on 16 vCPUs, summing to 1.8 h.", "Our DFT code, r²SCAN DFPT permittivity and Born charges with their ground state (20 atoms, 36 k-points, 144-point k-mesh for the field's response in a reduced basis): 3.2 min on 16 vCPUs (AMD EPYC).", "phonopy, phonon spectrum and thermal properties from given force constants (20 atoms): 8 s on 4 vCPUs (Intel Xeon).", "phonopy, phonon density of states from given force constants (20 atoms): 2 s on 4 vCPUs (Intel Xeon).", "phonopy, phonon dispersion from given force constants (20 atoms): 1 s on 4 vCPUs (Intel Xeon).", "Together these used 30 vCPU-hours."]}}